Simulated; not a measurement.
{"formula": "Sc2NbSi2", "space_group": "P4/mbm", "property": "relaxed structure and formation energy", "method": {"name": "r²SCAN", "program": "dft", "known_error": "On alloys and other crystals with few anions or none in our tests, it missed measured formation enthalpies by 0.05 eV per atom and volumes by 1.5% on average. Its competing phases and elements may have used any of our builds. Put on one zero, their energies agreed within 0.13 meV per atom in nine of ten, but about one magnetic run in fifty ended in another state."}, "notes": ["A learned potential took the relaxation's first steps, and DFT finished it. No distortion of lower symmetry was looked for, except any that an order of spins or orbitals brings, so the crystal may be unstable against one.", "The hull is built from a list of measured and predicted phases of these elements, in the same method. Most of those were relaxed by a learned potential and then loosely by DFT, which in a few left the potential's cell as it was.", "In our tests the cohesive energies of 22 transition metals missed by 0.4 eV per atom on average, and a compound carries its elements' errors in proportion.", "The states at the Fermi level are averaged over about 0.1 eV.", "The formation energy is relative to hcp Sc (ferromagnetic in r²SCAN, unlike the real metal; the moments lower that metal by about 40 meV per Sc atom), bcc Nb and diamond Si.", "Our list of phases has no other structure of this formula, so none was compared."], "caution": "Some of these results are doubtful; see the notes after them.", "values": {"formation_energy_eV_per_atom": -0.716, "energy_above_hull_meV_per_atom": 105, "cohesive_energy_eV_per_atom": 5.48, "band_gap_eV": 0.0, "states_at_fermi_level_per_eV_per_atom": 0.35, "unenhanced_sommerfeld_coefficient_mJ_per_K2_per_mol_of_atoms": 0.84, "density_g_per_cm3": 4.38, "volume_Å3_per_atom": 18.12, "magnetic_order": "antiferromagnetic", "kind_of_order_is_decided_in_this_method": true, "net_moment_μB_per_formula_unit": 0.0, "dimensions_of_bonding": 3, "is_polar": false, "nearest_neighbours_Å": {"Si–Si": 2.44, "Sc–Si": 2.72, "Nb–Si": 2.73}, "neighbours": {"Sc": "6 Si (2 at 2.72 and 4 at 2.84 Å), 4 Nb at 3.18 Å and 5 Sc (1 at 3.42 and 4 at 3.60 Å)", "Nb": "4 Si at 2.73 Å and 8 Sc at 3.18 Å [distorted cuboctahedron]", "Si": "1 Si at 2.44 Å, 6 Sc (2 at 2.72 and 4 at 2.84 Å) and 2 Nb at 2.73 Å"}, "shortest_distances_of_other_pairs_Å": {"Nb–Nb": 3.81}, "lowest_mixture_of_other_formulas": [{"formula": "Sc5Si3", "space_group": "P6_3/mcm", "share_of_atoms": 0.512, "formation_energy_eV_per_atom": -0.81, "structure_is_from": "the Materials Project"}, {"formula": "Sc2Nb3Si4", "space_group": "Pnma", "share_of_atoms": 0.36, "formation_energy_eV_per_atom": -0.867, "structure_is_from": "the Materials Project"}, {"formula": "Nb5Si3", "space_group": "I4/mcm", "share_of_atoms": 0.128, "formation_energy_eV_per_atom": -0.738, "structure_is_from": "the Materials Project"}], "energy_above_that_mixture_meV_per_atom": 105}, "structure": {"cell": {"a": 6.897, "c": 3.81}, "sites": [["Sc", "4g", 0.1755, 0.6755, 0], ["Nb", "2b", 0, 0, 0.5], ["Si", "4h", 0.3747, 0.8747, 0.5]], "relaxed_in": "r²SCAN", "before_relaxation": {"source": "a calculated one from the Alexandria database", "space_group": "P4/mbm", "cell": {"a": 6.917, "c": 3.746}, "sites": [["Sc", "4g", 0.1757, 0.6757, 0], ["Nb", "2b", 0, 0, 0.5], ["Si", "4h", 0.3734, 0.8734, 0.5]]}}, "notes_on_the_results": {"notes": ["Only some starts reach its moments, and DFT often gives such a metal moments that the real one lacks, so this one's may not be real."]}, "run_times": {"relaxation_and_ground_state": ["The learned potential PET-MAD, first guess at the structure, which DFT may not use (10 atoms): 12 s on 4 vCPUs (AMD EPYC).", "r²SCAN single point, 10 runs (10 atoms): from 5 s (225 k-points, light settings) to 38 s (225 k-points, spin-polarised, light settings) on 4 vCPUs, summing to 2.3 min.", "r²SCAN single point, 7 runs (20 atoms, spin-polarised): from 15 s (96 k-points, light settings) to 37 s (250 k-points) on 16 vCPUs (Intel Xeon), summing to 2.9 min.", "r²SCAN relaxation, 5 runs (spin-polarised): from 13 s (10 atoms, 216 k-points, 6 steps) to 34 s (20 atoms, 108 k-points, 5 steps) on 16 vCPUs (Intel Xeon), summing to 97 s.", "r²SCAN single point with band energies (20 atoms, 250 k-points, bands at 88 k-points, spin-polarised): 82 s on 16 vCPUs (Intel Xeon).", "Together these used 1.7 vCPU-hours."]}}